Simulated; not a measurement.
{"formula": "Ba2NiCuP2", "space_group": "P-6m2", "property": "vacancy", "of": {"defect": "Cu vacancy", "charge": 0}, "method": {"name": "r²SCAN supercell, relaxed in a fixed cell", "program": "dft", "known_error": "In 25 pure metals the vacancy's energy was 0.3 eV from the measured one on average and up to 1.1 eV off; no alloy or metallic compound was checked, and of magnetic compounds only two oxides, whose O vacancies were 0.3 and 0.9 eV too high."}, "notes": ["It is in a supercell of 54 atoms that repeats every 9.5 Å.", "In the compound the chemical potential of Cu is at most its element's, and wherever it is lower, the vacancy costs less by as much."], "caution": "Some of these results are doubtful; see the notes after them.", "structure": {"cell": {"a": 4.072, "c": 9.472}, "sites": [["Ba", "2g", 0, 0, 0.2443], ["Ni", "1c", "1/3", "2/3", 0], ["Cu", "1f", "2/3", "1/3", 0.5], ["P", "1d", "1/3", "2/3", 0.5], ["P", "1e", "2/3", "1/3", 0]], "relaxed_in": "r²SCAN", "starting_structure": "a calculated one from the Open Quantum Materials Database"}, "values": {"formation_energy_with_its_atom_put_in_its_element_eV": 0.83, "the_same_with_no_atom_moved_eV": 1.17, "element_as": "fcc Cu (space group Fm-3m)", "change_of_net_moment_muB": 0.0}, "ground_state": {"method": "r²SCAN", "program": "dft", "energy_above_hull_meV_per_atom": 86, "magnetic_order": "none"}, "notes_on_the_results": {"notes": ["The energy with no atom moved is rough, since it adds the gain by relaxing as found on the relaxation's coarser k-points.", "Relaxing moves the nearest atoms: 3 P by 0.18 Å outwards.", "The final run's finer k-points lowered the vacancy's energy by 0.09 eV, which is included. A learned potential (PET-OMat) gave DFT its first guess, and found no other low minimum by pushing the atoms around this vacancy."]}, "run_times": {"this_property": ["The learned potential PET-OMat, relaxations of a supercell with a vacancy (53 atoms, 1 defect position): 24 s on 16 vCPUs (AMD EPYC).", "r²SCAN relaxation in a fixed cell, 3 runs (3×3×3 k-mesh): from 27 s (53 atoms, 4 steps) to 49 s (54 atoms, 4 steps) on 16 vCPUs (AMD EPYC), summing to 2.0 min.", "r²SCAN single point, 6 runs (53 atoms, spin-polarised): from 64 s to 6.7 min (both of those: 3×3×3 k-mesh) on 16 vCPUs, summing to 22 min.", "r²SCAN single point, 2 runs (6 atoms): 11 s (243 k-points) and 30 s (1,350 k-points) on 4 vCPUs (Intel Xeon).", "Together these used 6.5 vCPU-hours.", "Its runs, timed or not, include those on the perfect crystal, but not any shared ones behind its element's energy."]}}